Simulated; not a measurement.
{"formula": "KHf2S4", "space_group": "P2/m", "property": "Bader charges", "method": {"name": "r²SCAN+rVV10, with Bader's analysis of the density", "program": "our DFT code", "known_error": "In our tests on over 100 crystals, our DFT code's and VASP's mean charges of an element differed by 0.01 e in the median, and by about 0.3 e at most, in perchlorates, where our DFT code's match a calculation with all the electrons."}, "notes": ["A Bader charge is not an oxidation state: in a salt it's usually smaller, and in an alloy it also counts how the atoms share the space.", "Our own script averages the atoms' charges, and gives any maximum of the density on a bond between two like atoms of a non-metal or metalloid to those atoms.", "Electrons between the atoms, as in an electride, count as an atom's unless the density has a maximum there.", "The values leave out spin–orbit coupling."], "structure": {"cell": {"a": 6.224, "b": 3.64, "c": 7.878, "beta": 105.61}, "sites": [["K", "1a", 0, 0, 0], ["Hf", "1f", 0, 0.5, 0.5], ["Hf", "1g", 0.5, 0, 0.5], ["S", "2m", 0.2336, 0, 0.6945], ["S", "2n", 0.2694, 0.5, 0.3043]], "relaxed_in": "r²SCAN+rVV10", "starting_structure": "a calculated one, made by putting other elements into a structure from the Materials Project or the Crystallography Open Database and relaxing it with the learned potential PET-OMat"}, "values": {"mean_charges_e": {"K": 0.83, "Hf": 2.12, "S": -1.27}, "mean_basin_volumes_Å3": {"K": 21.2, "Hf": 12.5, "S": 29.4}}, "ground_state": {"method": "r²SCAN+rVV10", "program": "our DFT code", "energy_above_hull_meV_per_atom": 0, "magnetic_order": "none"}, "notes_on_the_results": {"notes": ["The basins leave out 5% of the cell, where the density is under 0.001 electrons per bohr³."]}, "run_times": {"this_property": ["Our DFT code, r²SCAN+rVV10 single point with Bader charges (7 atoms, 540 k-points): 45 s on 16 vCPUs (Intel Xeon)."]}}